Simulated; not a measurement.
{"formula": "Y2HfO5", "space_group": "Pnma", "property": "Raman spectrum", "method": {"name": "harmonic modes at Γ, from force constants, Born charges and Raman tensors by perturbation theory in r²SCAN, with Placzek's formula for a powder's areas at 532 nm and 300 K, off resonance", "program": "The DFT code, with our own scripts for the modes, their symmetries and their areas", "known_error": "In our tests on 40 insulators, half of 110 measured Raman lines were met within 1.4%, and nine in ten within 7%; the line of largest area was the one that is measured strongest in 8 of 10 crystals (whose spectra we took from memory), and no efficiency was set against a measured one."}, "notes": ["Strongest means of largest area. Widths aren't calculated, and a narrow line may stand taller.", "Only a few kinds of bond are examined in naming a mode's motion, so it may also stretch others.", "The values leave out spin–orbit coupling.", "The remaining notes are on the crystal's structure and ground state.", "The gap in r²SCAN is typically 20 to 30% too narrow, by our tests."], "caution": "The crystal's structure or ground state is in some doubt; see the notes after the results.", "values": {"lines_allowed_by_symmetry": 48, "strongest_line_cm-1": 367, "strongest_line_percent_of_area": 16, "strongest_line_efficiency_1e-9_per_cm_per_sr": 46, "total_efficiency_1e-9_per_cm_per_sr": 280, "lines": [{"frequency_cm-1": 60, "symmetry": "Ag", "area_percent_of_strongest": 6, "kinetic_energy_and_motion": "Y 50%, Hf 25%, O 25%"}, {"frequency_cm-1": 82, "symmetry": "B1g", "area_percent_of_strongest": "<1", "kinetic_energy_and_motion": "Y 79%"}, {"frequency_cm-1": 83, "symmetry": "Ag", "area_percent_of_strongest": 17, "kinetic_energy_and_motion": "Y 83%"}, {"frequency_cm-1": 95, "symmetry": "B3g", "area_percent_of_strongest": "<1", "kinetic_energy_and_motion": "Y 95%"}, {"frequency_cm-1": 96, "symmetry": "B2g", "area_percent_of_strongest": "<1", "kinetic_energy_and_motion": "Hf 46%, Y 35%, O 19%"}, {"frequency_cm-1": 103, "symmetry": "B2g", "area_percent_of_strongest": 27, "kinetic_energy_and_motion": "Y 51%, Hf 41%"}, {"frequency_cm-1": 118, "symmetry": "Ag", "area_percent_of_strongest": 11, "kinetic_energy_and_motion": "Hf 41%, Y 33%, O 26%"}, {"frequency_cm-1": 135, "symmetry": "Ag", "area_percent_of_strongest": 3, "kinetic_energy_and_motion": "Hf 41%, Y 37%, O 22%"}, {"frequency_cm-1": 136, "symmetry": "B3g", "area_percent_of_strongest": 13, "kinetic_energy_and_motion": "Hf 93%"}, {"frequency_cm-1": 136, "symmetry": "B1g", "area_percent_of_strongest": 8, "kinetic_energy_and_motion": "Hf 81%"}, {"frequency_cm-1": 139, "symmetry": "B2g", "area_percent_of_strongest": 16, "kinetic_energy_and_motion": "Hf 46%, Y 35%, O 18%"}, {"frequency_cm-1": 145, "symmetry": "B3g", "area_percent_of_strongest": "<1", "kinetic_energy_and_motion": "Y 92%"}, {"frequency_cm-1": 149, "symmetry": "B1g", "area_percent_of_strongest": 7, "kinetic_energy_and_motion": "Y 90%"}, {"frequency_cm-1": 162, "symmetry": "B2g", "area_percent_of_strongest": 10, "kinetic_energy_and_motion": "O 51%, Y 47%"}, {"frequency_cm-1": 169, "symmetry": "B2g", "area_percent_of_strongest": 8, "kinetic_energy_and_motion": "Y 58%, O 22%, Hf 20%"}, {"frequency_cm-1": 171, "symmetry": "Ag", "area_percent_of_strongest": 6, "kinetic_energy_and_motion": "Y 48%, Hf 27%, O 24%"}, {"frequency_cm-1": 183, "symmetry": "Ag", "area_percent_of_strongest": 7, "kinetic_energy_and_motion": "Y 45%, O 30%, Hf 26%"}, {"frequency_cm-1": 234, "symmetry": "B2g", "area_percent_of_strongest": 2, "kinetic_energy_and_motion": "Y 58%, O 29%"}, {"frequency_cm-1": 246, "symmetry": "B1g", "area_percent_of_strongest": 3, "kinetic_energy_and_motion": "O 83%"}, {"frequency_cm-1": 255, "symmetry": "B2g", "area_percent_of_strongest": 20, "kinetic_energy_and_motion": "O 73%, Y 18%"}, {"frequency_cm-1": 259, "symmetry": "Ag", "area_percent_of_strongest": 17, "kinetic_energy_and_motion": "O 57%, Y 39%"}, {"frequency_cm-1": 268, "symmetry": "B3g", "area_percent_of_strongest": 2, "kinetic_energy_and_motion": "O 93%"}, {"frequency_cm-1": 274, "symmetry": "Ag", "area_percent_of_strongest": 7, "kinetic_energy_and_motion": "O 56%, Y 30%"}, {"frequency_cm-1": 299, "symmetry": "B2g", "area_percent_of_strongest": 3, "kinetic_energy_and_motion": "O 44%, Y 44%"}, {"frequency_cm-1": 303, "symmetry": "B2g", "area_percent_of_strongest": "<1", "kinetic_energy_and_motion": "O 76%, Y 22%"}, {"frequency_cm-1": 309, "symmetry": "Ag", "area_percent_of_strongest": 11, "kinetic_energy_and_motion": "O 75%, Y 22%"}, {"frequency_cm-1": 309, "symmetry": "B3g", "area_percent_of_strongest": "<1", "kinetic_energy_and_motion": "O 96%"}, {"frequency_cm-1": 330, "symmetry": "B1g", "area_percent_of_strongest": 16, "kinetic_energy_and_motion": "O 99%"}, {"frequency_cm-1": 355, "symmetry": "B1g", "area_percent_of_strongest": "<1", "kinetic_energy_and_motion": "O 99%"}, {"frequency_cm-1": 367, "symmetry": "B3g", "area_percent_of_strongest": 100, "kinetic_energy_and_motion": "O 99%"}, {"frequency_cm-1": 402, "symmetry": "Ag", "area_percent_of_strongest": 47, "kinetic_energy_and_motion": "O 96%"}, {"frequency_cm-1": 416, "symmetry": "B3g", "area_percent_of_strongest": 31, "kinetic_energy_and_motion": "O 99%"}, {"frequency_cm-1": 416, "symmetry": "B1g", "area_percent_of_strongest": 16, "kinetic_energy_and_motion": "O 99%"}, {"frequency_cm-1": 424, "symmetry": "B2g", "area_percent_of_strongest": 7, "kinetic_energy_and_motion": "O 97%"}, {"frequency_cm-1": 434, "symmetry": "Ag", "area_percent_of_strongest": 17, "kinetic_energy_and_motion": "O 97%; stretches Hf–O"}, {"frequency_cm-1": 453, "symmetry": "B2g", "area_percent_of_strongest": 8, "kinetic_energy_and_motion": "O 85%"}, {"frequency_cm-1": 473, "symmetry": "Ag", "area_percent_of_strongest": 31, "kinetic_energy_and_motion": "O 98%"}, {"frequency_cm-1": 496, "symmetry": "Ag", "area_percent_of_strongest": 25, "kinetic_energy_and_motion": "O 97%; stretches Hf–O"}, {"frequency_cm-1": 500, "symmetry": "B2g", "area_percent_of_strongest": 2, "kinetic_energy_and_motion": "O 95%; stretches Hf–O"}, {"frequency_cm-1": 513, "symmetry": "Ag", "area_percent_of_strongest": 1, "kinetic_energy_and_motion": "O 94%"}, {"frequency_cm-1": 531, "symmetry": "B2g", "area_percent_of_strongest": "<1", "kinetic_energy_and_motion": "O 99%"}, {"frequency_cm-1": 582, "symmetry": "Ag", "area_percent_of_strongest": 13, "kinetic_energy_and_motion": "O 97%; stretches Hf–O"}, {"frequency_cm-1": 591, "symmetry": "B2g", "area_percent_of_strongest": 1, "kinetic_energy_and_motion": "O 89%"}, {"frequency_cm-1": 646, "symmetry": "B2g", "area_percent_of_strongest": 5, "kinetic_energy_and_motion": "O 99%; stretches Hf–O"}, {"frequency_cm-1": 689, "symmetry": "Ag", "area_percent_of_strongest": 25, "kinetic_energy_and_motion": "O 97%; stretches Hf–O"}, {"frequency_cm-1": 694, "symmetry": "B2g", "area_percent_of_strongest": "<1", "kinetic_energy_and_motion": "O 94%; stretches Hf–O"}, {"frequency_cm-1": 752, "symmetry": "B3g", "area_percent_of_strongest": 52, "kinetic_energy_and_motion": "O 97%; stretches Hf–O"}, {"frequency_cm-1": 752, "symmetry": "B1g", "area_percent_of_strongest": 13, "kinetic_energy_and_motion": "O 97%; stretches Hf–O"}], "optical_modes_by_where_symmetry_allows_them": {"Raman": "16Ag + 8B1g + 16B2g + 8B3g", "infrared": "15B1u + 7B2u + 15B3u", "neither Raman nor infrared": "8Au"}, "mean_electronic_permittivity": 4.0}, "structure": {"cell": {"a": 7.484, "b": 3.73, "c": 15.696}, "sites": [["Y", "4c", 0.0967, 0.25, 0.0887], ["Y", "4c", 0.1374, 0.25, 0.7406], ["Hf", "4c", 0.1266, 0.25, 0.4285], ["O", "4c", 0.3033, 0.25, 0.3309], ["O", "4c", 0.3591, 0.25, 0.5041], ["O", "4c", 0.4077, 0.25, 0.1545], ["O", "4c", 0.3986, 0.25, 0.6795], ["O", "4c", 0.4051, 0.25, 0.9688]], "relaxed_in": "r²SCAN", "starting_structure": "a calculated one from the Materials Project"}, "ground_state": {"method": "r²SCAN", "program": "dft", "energy_above_hull_meV_per_atom": 33, "magnetic_order": "none"}, "notes_on_the_results": {"notes": ["In the vibration at 367 cm⁻¹, with the largest move of an atom taken as 0.1 Å, the first-order changes of length include −0.08 to +0.08 Å for Y–O (2.18 to 2.55 Å long, and changing most at 2.33).", "For the three strongest lines, the sites with at least 15% of the kinetic energy are: O3 (45%), O4 (29%) and O1 (23%) in the B3g line at 367 cm⁻¹; O5 (96%) in the B3g line at 752 cm⁻¹; O2 (44%) and O1 (29%) in the Ag line at 402 cm⁻¹. An element's sites are numbered in the structure's order.", "A separate calculation of its harmonic spectrum, by frozen waves, found no imaginary mode at its own wavevectors.", "The remaining notes are on the crystal's structure and ground state.", "Learned potentials relaxed some other structures of this formula and put them higher, and DFT didn't calculate them, so one may still be lower."]}, "run_times": {"this_property": ["r²SCAN DFPT Γ-point phonons, permittivity and Born charges with their ground state (32 atoms, 24 k-points, further k-points of its own for the field's response): 3.6 min on 16 vCPUs (Intel Xeon).", "r²SCAN DFPT Raman tensors and χ⁽²⁾ with their ground state (32 atoms, 15 k-points, 36-point k-mesh for the density and further k-points of its own for the field's response): 2.9 min on 16 vCPUs (Intel Xeon).", "Together these used 1.7 vCPU-hours."]}}